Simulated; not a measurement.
{"formula": "PdAs2", "space_group": "Pa-3", "property": "plasma frequency and Fermi velocity", "method": {"name": "r²SCAN", "program": "The DFT code and BoltzTraP2 26.3.1", "known_error": "In our tests on 28 metals, its plasma frequencies missed the measured ones by 13% in the median and were mostly too high, most of all in the magnets Fe and FeSn, at 1.7 and 2.6 times the measured."}, "notes": ["BoltzTraP2 interpolated the bands from 152 irreducible k-points. The sums over the Fermi surface are at 300 K, without spin–orbit coupling. The plasma frequency is Drude's, unscreened. All electrons are taken to have one mean free path λ, which isn't calculated. Correlations that make electrons heavier are left out."], "structure": {"cell": {"a": 6.028}, "sites": [["Pd", "4a", 0, 0, 0], ["As", "8c", 0.3841, 0.3841, 0.3841]], "relaxed_in": "r²SCAN", "starting_structure": "a measured one from the Crystallography Open Database"}, "values": {"plasma_frequency_eV": 2.0, "rms_fermi_velocity_1e5_m_per_s": 4.36, "resistivity_times_mean_free_path_1e-16_ohm_m2": 59.3}, "ground_state": {"method": "r²SCAN", "program": "dft", "energy_above_hull_meV_per_atom": 0, "magnetic_order": "none"}, "run_times": {"this_property": ["r²SCAN single point with band energies (12 atoms, 250 k-points, bands at 35 k-points): 14 s on 4 vCPUs (AMD EPYC).", "r²SCAN single point with band energies, 4 runs (12 atoms, 250 k-points): from 8 s (bands at 69 k-points) to 17 s (bands at 152 k-points) on 16 vCPUs (AMD EPYC), summing to 56 s.", "BoltzTraP2, band interpolation and Boltzmann transport, 3 runs (12 atoms, 6 bands): from 4 s (35 irreducible k-points) to 4 s (152 irreducible k-points) on 4 vCPUs (AMD EPYC), summing to 12 s.", "Together these used 17 vCPU-minutes."]}}